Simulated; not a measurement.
{"formula": "K2S", "space_group": "Fm-3m", "property": "Seebeck coefficient against doping and temperature", "of": {"carriers": "electrons"}, "method": {"name": "Boltzmann equation at a constant relaxation time, on r²SCAN's bands with spin–orbit coupling and without rVV10", "program": "The DFT code and BoltzTraP2 26.3.1", "known_error": "In our only tests with gaps over 1 eV in r²SCAN, on three oxides and TiCoSb, whose gaps reach 2.2 eV, it fell short of all 14 measured coefficients, typically by a third."}, "notes": ["BoltzTraP2 interpolated the bands from 47 k-points that symmetry leaves distinct, and misses further points near the edges by about 1 meV.", "Each mass is that of one parabolic band with as many electrons and the same conductivity or Seebeck coefficient.", "While one sign of carrier conducts, the coefficient depends on how the relaxation time changes with energy, and not on its length. The second set of values has scattering in proportion to the density of states, which in doped crystals missed measurements by more, nearly always falling short, and sometimes had the wrong sign.", "The highest power factor is sought among the dopings of 10¹⁷ to 10²¹ per cm³ that give the coefficient the carriers' own sign, and leave the Fermi level within 0.5 eV of the gap.", "Doping only moves the Fermi level in the static crystal's bands, which is crude at 10²¹ per cm³. Phonon drag and polarons are left out, and whether the crystal can be so doped or so heated isn't calculated.", "The remaining notes are on the crystal's structure and ground state.", "The gap in r²SCAN+rVV10 is typically 20 to 30% too narrow, by our tests."], "caution": "Some of these results are doubtful; see the notes after them.", "values": {"net_doping_per_cm3": [1e+18, 1e+19, 1e+20, 1e+21], "seebeck_coefficient_microvolt_per_K": {"300 K": [-368, -181, -53, null], "600 K": [-458, -264, -100, null], "900 K": [-512, -316, -139, null]}, "seebeck_coefficient_with_scattering_by_density_of_states_microvolt_per_K": {"300 K": [-319, -141, -32, null], "600 K": [-409, -218, -66, null], "900 K": [-461, -266, -96, null]}, "conductivity_over_relaxation_time_1e18_per_ohm_m_s": {"300 K": [0.073, 0.73, 6.8, null], "600 K": [0.071, 0.71, 6.7, null], "900 K": [0.069, 0.68, 6.6, null]}, "fermi_level_above_the_conduction_band_bottom_eV": {"300 K": [-0.04, 0.03, 0.2, null], "600 K": [-0.15, -0.02, 0.19, null], "900 K": [-0.27, -0.08, 0.17, null]}, "conductivity_mass_in_electron_masses": {"300 K": [0.39, 0.39, 0.41, null], "600 K": [0.4, 0.4, 0.42, null], "900 K": [0.41, 0.41, 0.43, null]}, "seebeck_mass_in_electron_masses": {"300 K": [0.38, 0.38, 0.39, null], "600 K": [0.38, 0.38, 0.39, null], "900 K": [0.39, 0.39, 0.39, null]}, "highest_power_factor_over_relaxation_time_1e10_W_per_m_K2_s": {"300 K": 2.5, "600 K": 7.0, "900 K": 13}, "doping_at_that_power_factor_per_cm3": {"300 K": 2e+19, "600 K": 6e+19, "900 K": 1e+20}, "seebeck_coefficient_at_that_power_factor_microvolt_per_K": {"300 K": -133, "600 K": -132, "900 K": -136}, "gap_of_these_bands_eV": 2.78}, "structure": {"cell": {"a": 7.358}, "sites": [["K", "8c", 0.25, 0.25, 0.25], ["S", "4a", 0, 0, 0]], "relaxed_in": "r²SCAN+rVV10", "starting_structure": "a measured one from the Crystallography Open Database"}, "ground_state": {"method": "r²SCAN+rVV10", "program": "dft", "energy_above_hull_meV_per_atom": 0, "magnetic_order": "none"}, "notes_on_the_results": {"notes": ["The bands have a gap of 2.78 eV, against a gap of 2.80 eV without spin–orbit coupling. Without spin–orbit coupling the ground state has a narrower gap, of 2.69 eV, but these bands' own was kept.", "Within 0.3 eV of their bottom, the conduction bands have minima at Γ (one valley).", "A null Seebeck coefficient at one doping is where the Fermi level would lie over 0.5 eV beyond the gap, which wasn't calculated."]}, "run_times": {"this_property": ["r²SCAN single point, 2 runs (3 atoms): 4 s (5×5×5 k-mesh) and 4 s (7×7×7 k-mesh) on 4 vCPUs (AMD EPYC).", "r²SCAN single point with band energies, 2 runs (3 atoms, 5×5×5 k-mesh): 4 s (bands at 30 k-points) and 4 s (bands at 5 k-points) on 4 vCPUs (AMD EPYC).", "r²SCAN+SOC single point with band energies, 3 runs (3 atoms, 5×5×5 k-mesh): from 6 s (bands at 10 k-points) to 13 s (bands at 53 k-points) on 4 vCPUs (Intel Xeon), summing to 30 s.", "BoltzTraP2, band interpolation and Boltzmann transport (3 atoms, 4 bands, 47 irreducible k-points): 7 s on 4 vCPUs (AMD EPYC).", "BoltzTraP2, band interpolation and search for valleys (3 atoms, 4 bands, 47 irreducible k-points): 4 s on 4 vCPUs (AMD EPYC).", "Together these used 3.8 vCPU-minutes."]}}